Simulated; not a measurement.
{"formula": "Ba2NiCuSb2", "space_group": "P-6m2", "property": "magnetic ground state among collinear orders", "method": {"name": "r²SCAN+rVV10", "program": "dft", "known_error": "On metals of V to Ni other than oxides and halides in our tests, it told rightly whether a magnet has a net moment or is an antiferromagnet in 82 of 96, made strong magnets' net moments 14% too large on average, and gave moments to 13 of 22 that have no magnetic order. Its competing phases and elements may have used any of our builds. Put on one zero, their energies agreed within 0.13 meV per atom in nine of ten, but about one magnetic run in fifty ended in another state."}, "notes": ["The moments are spins alone, and a site's is that within a sphere whose radius is about 0.4 of its atom's shortest bond.", "The values with spin–orbit coupling rest on a further run, with no atom moved and the spins started along c. All the others leave it out.", "Moments that are too large can reverse the polarisation's sign, as they do in iron.", "In our tests, without rVV10, r²SCAN made most magnetic metals' net moments too large, a few by over half. A weak moment can be several times too large, and even a large one may not be real."], "caution": "Some of these results are doubtful; see the notes after them.", "values": {"magnetic_order": "ferromagnetic", "kind_of_order_is_decided_in_this_method": false, "net_moment_μB_per_formula_unit": 0.13, "magnetisation_T": 0.009, "site_moments_μB": {"Ni": 0.11}, "spin_polarisation_at_fermi_level_percent": -43, "with_spin_orbit": {"sizes_of_spin_moments_μB": {"Ni": 0.37}, "net_spin_moment_μB_per_formula_unit": 0.48}, "without_it_on_the_same_k_points": {"sizes_of_spin_moments_μB": {"Ni": 0.38}, "net_spin_moment_μB_per_formula_unit": 0.49}, "list_of_orders": [{"order": "parallel spins", "energy_meV_per_magnetic_atom": 0}, {"order": "no moments", "energy_meV_per_magnetic_atom": 3.9}]}, "structure": {"cell": {"a": 4.465, "c": 9.794}, "sites": [["Ba", "2g", 0, 0, 0.2463], ["Ni", "1c", "1/3", "2/3", 0], ["Cu", "1f", "2/3", "1/3", 0.5], ["Sb", "1d", "1/3", "2/3", 0.5], ["Sb", "1e", "2/3", "1/3", 0]], "relaxed_in": "r²SCAN+rVV10", "starting_structure": "a calculated one from the Open Quantum Materials Database"}, "ground_state": {"method": "r²SCAN+rVV10", "program": "dft", "energy_above_hull_meV_per_atom": 65}, "notes_on_the_results": {"notes": ["By their coarse meshes of k-points, the list's energies can be several meV off.", "The polarisation is averaged over about 0.1 eV, and is negative since it favours the minority spin.", "The magnetic order is undecided, since the lowest states are too close to rank with confidence. The values are for one of them. DFT often gives a metal weak moments that the real one lacks, so this one's may not be real.", "No state is clearly lower than this one, of those found from five collinear starts. The list's distances and energies, per Ni, are from rougher runs with fewer k-points, on the structure relaxed from parallel spins. With the two compared states relaxed and with the full k-points, the best other state lies 0.7 meV per Ni higher. One rougher run, whose opposed spins are slight within the atomic spheres, ended 0.1 meV per Ni above parallel spins, and isn't counted among the other states.", "Its states at the Fermi level have no value with spin–orbit coupling, since the ground state and the further runs with it and without it don't all have the same net moment, which may or may not be the coupling's doing."]}}